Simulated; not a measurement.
{"formula": "Li2SnSe3·7H2O", "space_group": "P-1", "property": "spin–orbit splittings at the band edges", "method": {"name": "r²SCAN with spin–orbit coupling", "program": "dft", "known_error": "In our tests on 11 semiconductors with no atom heavier than tellurium, r²SCAN's split-off energies were typically 5% under the measured ones (in Carrier and Wei, arXiv:cond-mat/0403409), while its gaps are usually too narrow, and its spin splittings have had only one test against measurement (Sakano et al., arXiv:1205.3005)."}, "notes": ["The bands, and so the gap, were made self-consistent with spin–orbit coupling, with no atom moved.", "The crystal has an inversion, which with time reversal keeps every level twofold, so no band's spins are split.", "Coordinates of k are in the reciprocal axes of the conventional cell.", "The remaining notes are on the crystal's structure and ground state.", "In a crystal of molecules, the gap in r²SCAN+rVV10 was typically 35 to 45% narrower than by G₀W₀ in our tests."], "structure": {"cell": {"a": 7.186, "b": 9.456, "c": 10.47, "alpha": 77.21, "beta": 70.81, "gamma": 74.39}, "sites": [["Li", "2i", 0.06, 0.2595, 0.1321], ["Li", "2i", 0.3041, 0.9213, 0.7807], ["Sn", "2i", 0.4022, 0.6222, 0.3768], ["O", "2i", 0.0756, 0.3254, 0.94], ["O", "2i", 0.1067, 0.4184, 0.2021], ["O", "2i", 0.1092, 0.1012, 0.7925], ["O", "2i", 0.2053, 0.7601, 0.7502], ["O", "2i", 0.2532, 0.0726, 0.1369], ["O", "2i", 0.3633, 0.8757, 0.9548], ["O", "2i", 0.4464, 0.0962, 0.3618], ["H", "2i", 0.0132, 0.5873, 0.0951], ["H", "2i", 0.018, 0.4437, 0.2907], ["H", "2i", 0.0413, 0.1425, 0.7216], ["H", "2i", 0.0918, 0.1818, 0.8426], ["H", "2i", 0.2074, 0.3545, 0.905], ["H", "2i", 0.2366, 0.4406, 0.1939], ["H", "2i", 0.2267, 0.0103, 0.2268], ["H", "2i", 0.2058, 0.777, 0.6536], ["H", "2i", 0.3015, 0.6662, 0.7652], ["H", "2i", 0.2991, 0.9446, 0.0227], ["H", "2i", 0.3897, 0.0899, 0.1171], ["H", "2i", 0.362, 0.0231, 0.4026], ["H", "2i", 0.388, 0.7773, 0.0087], ["H", "2i", 0.3903, 0.1752, 0.4179], ["Se", "2i", 0.1478, 0.8497, 0.438], ["Se", "2i", 0.2787, 0.3981, 0.5477], ["Se", "2i", 0.4918, 0.446, 0.8572]], "relaxed_in": "r²SCAN+rVV10", "starting_structure": "a measured one from the Crystallography Open Database"}, "values": {"r²SCAN_gap_without_the_coupling_eV": 2.39, "r²SCAN_gap_with_the_coupling_eV": 2.36, "valence_top_at": "near k = (0.25, 0.29, 0.38)", "conduction_bottom_at": "zone-boundary point k = (0.5, 0, 0.5)", "valence_spin_splitting_meV": 0, "valence_spin_splitting_coefficient_α_eV_Å": 0, "conduction_spin_splitting_meV": 0, "conduction_spin_splitting_coefficient_α_eV_Å": 0}, "ground_state": {"method": "r²SCAN+rVV10", "program": "dft", "energy_above_hull_meV_per_atom": 0, "magnetic_order": "none"}, "notes_on_the_results": {"notes": ["Without the coupling, neither edge is a threefold level that lies clear of the other bands, so no split-off energy is given."]}, "run_times": {"this_property": ["r²SCAN single point, 2 runs (54 atoms): 11 s (18 k-points) and 17 s (72 k-points) on 16 vCPUs.", "r²SCAN single point with band energies, 3 runs (54 atoms, 18 k-points): from 14 s (bands at 15 k-points) to 40 s (bands at 77 k-points) on 16 vCPUs, summing to 74 s.", "r²SCAN+SOC single point with band energies (54 atoms, 18 k-points, with a search for the band edges over many further k-points): 27 s on 16 vCPUs (AMD EPYC).", "Together these used 34 vCPU-minutes."]}}